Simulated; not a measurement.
{"formula": "Ba6N3ClF2", "space_group": "P-3m1", "property": "effective masses", "method": {"name": "r²SCAN+rVV10 without spin–orbit coupling or phonons, as the bare bands' conductivity masses, averaged over each edge's carriers at 300 K", "program": "The DFT code and BoltzTraP2 26.3.1", "known_error": "We have no test on bands as narrow as its holes', whose masses depend strongly on the functional, and whose real carriers often hop as small polarons, while in our tests the electrons' masses of 12 semiconductors were 8% off HSE06's."}, "notes": ["A carrier's mass is the harmonic mean over directions.", "The distance to the next band is the least at one k-point, among the states within 0.1 eV of the edge.", "The remaining notes are on the crystal's structure and ground state.", "The gap in r²SCAN+rVV10 is typically 20 to 30% too narrow, by our tests."], "structure": {"cell": {"a": 4.009, "c": 20.708}, "sites": [["Ba", "2c", 0, 0, 0.2424], ["Ba", "2d", "1/3", "2/3", 0.0721], ["Ba", "2d", "1/3", "2/3", 0.6135], ["N", "1a", 0, 0, 0], ["N", "2d", "1/3", "2/3", 0.3145], ["Cl", "1b", 0, 0, 0.5], ["F", "2d", "1/3", "2/3", 0.8427]], "relaxed_in": "r²SCAN+rVV10", "starting_structure": "a calculated one, made by putting other elements into a structure from the Materials Project or the Crystallography Open Database and relaxing it with the learned potential PET-OMat"}, "values": {"electron_mass_mₑ": 0.65, "electron_masses_by_direction_mₑ": {"in the ab plane": 0.58, "along c": 0.84}, "electron_density_of_states_mass_mₑ": 1.4, "effective_density_of_conduction_states_at_300_K_per_cm3": 4.1e+19, "conduction_bottom_at": "M", "distance_to_the_next_conduction_band_eV": 0.16, "hole_mass_mₑ": 4.6, "hole_masses_by_direction_mₑ": {"in the ab plane": 3.2, "along c": 46}, "hole_density_of_states_mass_mₑ": 7.9, "effective_density_of_valence_states_at_300_K_per_cm3": 5.6e+20, "valence_top_at": "M", "distance_to_the_next_valence_band_eV": 0.02}, "ground_state": {"method": "r²SCAN+rVV10", "program": "dft", "energy_above_hull_meV_per_atom": 2, "magnetic_order": "none"}, "run_times": {"this_property": ["r²SCAN+rVV10 single point with band energies (12 atoms, 36 k-points, bands at 28 k-points): 8 s on 4 vCPUs (AMD EPYC).", "r²SCAN+rVV10 single point with band energies, 4 runs (12 atoms, 36 k-points): from 6 s (bands at 135 k-points) to 59 s (bands at 320 k-points) on 16 vCPUs (Intel Xeon), summing to 98 s.", "BoltzTraP2, band interpolation and Boltzmann transport (12 atoms, 11 bands, 249 irreducible k-points): 5 s on 4 vCPUs (AMD EPYC).", "Together these used 27 vCPU-minutes."]}}